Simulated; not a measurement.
{"formula": "Ho2RuB6", "space_group": "Pbam", "property": "pair of antisites", "of": {"defect": "B and Ru on each other's sites", "charge": 0}, "method": {"name": "r²SCAN supercell, relaxed in a fixed cell", "program": "our DFT code", "known_error": "It wasn't checked against measurement; in our tests larger cells changed it by up to 0.52 eV, and may change it by more where the two atoms aren't neighbours or leave their sites."}, "notes": ["Two nearby atoms of unlike elements, from among B, Ho and Ru, were exchanged in a supercell of 108 atoms that repeats every 9.8 Å, and all atoms were relaxed in the fixed cell.", "An element's sites are numbered in the order in which the structure lists them.", "The remaining notes are on the crystal's structure and ground state.", "Ho is calculated as trivalent, with its 4f electrons held in the core, so their moment and levels are left out. Its PAW file is pslibrary's, regenerated with an added f projector that was set by agreement with VASP."], "structure": {"cell": {"a": 9.098, "b": 11.461, "c": 3.64}, "sites": [["Ho", "4g", 0.0562, 0.1272, 0], ["Ho", "4g", 0.1777, 0.4141, 0], ["Ru", "4g", 0.1378, 0.6789, 0], ["B", "4h", 0.0166, 0.2872, 0.5], ["B", "4h", 0.0537, 0.5672, 0.5], ["B", "4h", 0.1104, 0.9695, 0.5], ["B", "4h", 0.132, 0.8147, 0.5], ["B", "4h", 0.2093, 0.2336, 0.5], ["B", "4h", 0.2476, 0.58, 0.5]], "relaxed_in": "r²SCAN", "starting_structure": "a calculated one from the Materials Project"}, "values": {"energy_to_exchange_two_nearby_atoms_eV": 4.48}, "ground_state": {"method": "r²SCAN", "program": "our DFT code", "energy_above_hull_meV_per_atom": 0, "magnetic_order_without_4f_moments": "none"}, "notes_on_the_results": {"notes": ["The cheapest pair that stays exchanged is B2–Ru (2.35 Å), whose exchange takes 4.48 eV.", "The mean distance to the atoms that were nearest to each site goes from 1.79 to 2.10 Å with Ru on B2's site (3 B, which end at 1.96 to 2.38 Å) and from 2.36 to 2.50 Å with B on Ru's site (9 B and 1 Ru, which end at 1.76 to 3.34 Å). Those atoms are each site's nearest before the swap, and needn't be so afterwards. The distances that shorten by 0.4 Å or more, to under 3.6 Å, are 2 Ho–Ru from 4.06 to 3.33 Å, 3 B–B from 2.35 to 1.80 Å, 2 B–Ru from 2.90 to 2.49 Å, 1 B–Ru from 3.64 to 2.92 Å, 2 B–Ru from 4.05 to 3.49 Å and 1 B–B from 3.78 to 3.25 Å. In all, 1 B and 1 Ru move by 0.8 to 0.9 Å.", "A learned potential (PET-OMat) gave DFT its first guesses, and found no other low minimum by pushing the atoms around this pair, leaving aside any in which it goes back. Also relaxed: B1–Ru (3.84 Å), 0.36 eV higher; B5–Ru (2.38 Å), 0.42 eV higher. Part of that comparison is only on the relaxation's coarser k-points. B1–Ru (2.33 Å), B6–Ru (2.37 Å), B4–Ru (2.40 Å), B5–Ho1 (2.60 Å), B5–Ho2 (2.77 Å), B1–Ho1 (2.61 Å), B2–Ho2 (2.77 Å), B3–Ho1 (2.61 Å), B3–Ho2 (2.73 Å), B6–Ho1 (2.61 Å), B6–Ho2 (2.71 Å), B4–Ho1 (2.59 Å), B2–Ho2 (2.79 Å), B1–Ho2 (2.75 Å) and B4–Ho2 (2.76 Å) don't count, since on relaxing one of the two atoms goes back to its own site. Further pairs were relaxed only with that potential, which puts Ho1–Ru (2.84 Å), B3–Ru (3.78 Å), B3–Ru (3.80 Å) and 27 more higher, though it can misrank them."]}, "run_times": {"this_property": ["The learned potential PET-OMat, relaxations of a supercell with an antisite pair, 2 runs (108 atoms, 24 defect positions): 64 s to 2.3 min each on 16 vCPUs.", "Our DFT code, r²SCAN relaxation in a fixed cell, 20 runs (108 atoms, 18 k-points): from 1.7 min (6 steps) to 24 min (24 steps) on 16 vCPUs (Intel Xeon), summing to 1.7 h.", "Our DFT code, r²SCAN single point, 39 runs: from 65 s (36 atoms, 420 k-points) to 14 min (108 atoms, 140 k-points) on 16 vCPUs (Intel Xeon), summing to 2.3 h.", "Our DFT code, r²SCAN single point (36 atoms, 54 k-points): 52 s on 4 vCPUs (Intel Xeon).", "Together these used 65 vCPU-hours.", "Its runs, timed or not, include those on the perfect crystal."]}}